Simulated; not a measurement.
{"title": "Ga(CH₃)₃(g) → Ga(CH₃)₂* + CH₃*, at neighbouring atoms of two dimers in one row (bare Ge and bare Sn) on otherwise H-covered Ge(001)-2×1", "sort": "dissociative adsorption", "process": "epitaxy on Ge from the vapour, or its doping, pretreatment or contamination", "equation": "Ga(CH₃)₃(g) → Ga(CH₃)₂* + CH₃*", "surface": "H-covered Ge(001)-2×1: rows of dimers, eight to a cell. Each dangling bond bears H, except at the reacting site. The site is neighbouring atoms of two dimers in one row (Ge and Sn), which are bare. What it costs to uncover a site isn't counted. In the equation, * marks a group on the surface.", "molecules": ["trimethylgallium"], "series": [{"series": "dissociative adsorption, as the reaction changes (crystal: Ge; face: (001)-2×1; cover of the other sites: H; at neighbouring atoms of two dimers in one row (bare Ge and bare Sn))", "what_changes": "the reaction", "here": "Ga(CH₃)₃(g) → Ga(CH₃)₂* + CH₃*"}, {"series": "dissociative adsorption, as the site changes (reaction: Ga(CH₃)₃(g) → Ga(CH₃)₂* + CH₃*; crystal: Ge; face: (001)-2×1; cover of the other sites: H; site's atoms: Ge and Sn)", "what_changes": "the site", "here": "at neighbouring atoms of two dimers in one row (bare Ge and bare Sn)"}], "method": {"slab": "The slab has 7 atomic layers, and was built at the bulk's r²SCAN+rVV10 lattice constants. Its lowest two layers are held, as is the underside's ending of H. The top's reconstruction and cover were chosen, and weren't tested against others. For this record DFT relaxed all but the 64 held atoms of the slab's 158 (SnGe₁₁₁H₄₆), in a periodic cell of 16.00 by 16.00 Å at 90° (2.56 nm²) that is 27.5 Å high.", "dft": "Plane-wave PAW DFT in our DFT code, with a cutoff of 510 eV (around which the plane waves fade out), the single k-point (0.25, 0.25), Gaussian smearing of 0.02 eV and a dipole correction. Each gas is one molecule in a box, at the same cutoff. Structures were converged on r²SCAN+rVV10's own forces, to 0.03 eV/Å unless a doubt says otherwise, by our optimiser, in which a learned potential only chooses the next point. Each energy is then a single point with a search for lower electronic states, magnetic ones included. The values in HSE06-D3(BJ), rev-vdW-DF2 and RPBE are such single points on r²SCAN+rVV10's structures, and not those methods' own minima or saddles. RPBE has no dispersion term, so can put a state that dispersion binds, as it does a large adsorbed molecule, far too high.", "search": "Paths were searched with the potential PET-MAD (PET-MAD-S 1.6, learned from r²SCAN without spin), with D3(BJ) added. From 2 choices of reacting atoms it relaxed 110 poses with the bonds half made, tried to climb from 16 of them to saddles, and drove the bonds from 10 other starts, and found 9 paths, repeats included. The choices were of these sorts: Ga(CH₃)₂ goes to the Ge atom and CH₃ to the Sn atom; Ga(CH₃)₂ goes to the Sn atom and CH₃ to the Ge atom. 3 of the lowest paths were then tried in DFT. The record gives one that runs downhill from the gas if there is one, and otherwise the lowest, preferring those without side reactions. A lower path, or another reaction altogether, may exist. Any barrier between the gas and the path's start wasn't searched for in DFT.", "clusters": "A value “on a cluster” is the slab's in HSE06-D3(BJ), plus the named method's less HSE06-D3(BJ)'s on C3H23GaGe8Sn, which is cut from each structure around the reacting atoms, with H on its 12 cut bonds. A gas is its own cluster. Those runs are our DFT code's, all-electron and scalar-relativistic, with the functionals in x2c-TZVPPall with added diffuse functions, and with no counterpoise correction. Whatever the cluster leaves out, such as most of a molecule's binding by dispersion, stays the hybrid's. As a test of the cut, the change from r²SCAN+rVV10 to HSE06-D3(BJ) in the reaction energy differs by 0.05 eV between cluster and slab, or 3% of that value.", "warnings": "The optimiser's points go through the program's interface for dynamics, which can warn of a trajectory's energy whenever the search jumps to an unrelated structure. A real change of electronic state at a given structure shows against its single point, and is then listed as a doubt."}, "known_errors": ["This sort of step missed our check against measurements. Against 3 measured activation energies of hydrides' and HCl's sticking on Si(001) and Ge(001), with zero-point terms added and the lowest of our mechanisms for each, r²SCAN+rVV10 was off by 0.33 eV on average (98% of their mean size), and too low in each. On the same structures the error was 0.26 eV (77%) in HSE06-D3(BJ), 0.21 eV (62%) in rev-vdW-DF2, 0.19 eV (57%) in RPBE. An apparent activation energy of sticking is only a rough measure of the saddle's energy from the gas.", "In 94 random steps of this kind, a second search with two to four times the tries found a path more than 0.1 eV lower, or one with no barrier, in 6, where barriers averaged 1.0 eV. Six slower ones hadn't ended, and neither search can find a mechanism that wasn't among its routes.", "On our structures, mostly of non-metals, VASP's single points repeated 133 of r²SCAN+rVV10's barriers to 0.008 eV on average (1% of their mean size), and 159 reaction energies to 0.012 eV (1%). A finer k-mesh moved such values by under 0.01 eV on average (under 1%), and by 0.17 eV at most.", "Energies are electronic ones, extrapolated to no smearing, with no zero-point, thermal or entropy terms and no spin–orbit coupling. They hold for this slab and coverage, and the slab's size wasn't varied for this case."], "reacting_bonds": {"site_and_mechanism": "Ga(CH₃)₂ goes to the Ge atom and CH₃ to the Sn atom", "bonds_to_form": ["Ga159–Ge11", "C160–Sn15"], "bonds_to_break": ["Ga159–C160"]}, "outcome": "No barrier was found along this path. DFT followed it downhill to the reacted state. It starts 0.75 eV below the reactants apart, with the gas's nearest atom 2.5 Å from one of the surface's. That took a rough scan of the bonds' lengths out of a shallow minimum, which rose by no more than 0.01 eV.", "values": [{"quantity": "barrier from the path's start to its end", "definition": "No saddle was found, in r²SCAN+rVV10. The other methods didn't test that.", "eV": {"r²SCAN+rVV10": 0.0}}, {"quantity": "adsorption energy", "definition": "The energy of the path's start less that of the reactants apart. It's negative where the gas binds, before it reacts. Only places near the reacting sites were searched.", "eV": {"r²SCAN+rVV10": -0.75, "HSE06-D3(BJ)": -0.82, "rev-vdW-DF2": -0.54, "RPBE": 0.28, "ωB97M-V on a cluster": -0.73}, "agreement": "The slab's 3 methods with dispersion agree on the sign, and span 0.28 eV, or 37% of r²SCAN+rVV10's value. RPBE, without dispersion, has the opposite sign to r²SCAN+rVV10."}, {"quantity": "reaction energy", "definition": "The energy of the path's end less that of the reactants apart. It's negative where the step releases energy. The product is the minimum in which this path ends, and may not be the lowest.", "eV": {"r²SCAN+rVV10": -1.95, "HSE06-D3(BJ)": -2.08, "rev-vdW-DF2": -1.52, "RPBE": -0.88, "ωB97M-V on a cluster": -2.09}, "agreement": "The slab's 3 methods with dispersion agree on the sign, and span 0.56 eV, or 29% of r²SCAN+rVV10's value. RPBE, without dispersion, has the same sign as r²SCAN+rVV10."}, {"quantity": "reaction energy to the lowest product found", "definition": "The same equation's energy, to the lowest product of a separate search over sites and conformers, which a learned potential proposed and DFT relaxed. No path to that product was calculated. This case's series take this value. Its route or site, before it relaxed: Ga(CH₃)₂ goes to the Sn atom and CH₃ to the Ge atom. In it Ge11 is bonded to C160, Ge23, Ge27 and Ge12; Sn15 is bonded to Ge31, Ga159, Ge27 and Ge16; Ga159 is bonded to C168, C164 and Sn15; C160 is bonded to H162, H163, H161 and Ge11.", "eV": {"r²SCAN+rVV10": -2.12, "HSE06-D3(BJ)": -2.28, "rev-vdW-DF2": -1.73, "RPBE": -1.12}, "agreement": "The slab's 3 methods with dispersion agree on the sign, and span 0.55 eV, or 26% of r²SCAN+rVV10's value. RPBE, without dispersion, has the same sign as r²SCAN+rVV10."}], "states": {"about": "All of these are r²SCAN+rVV10's, unless a key names another method. An atom's number is its place in the cell, and a bonded neighbour is any atom within about 1.3 times the sum of the covalent radii, which at a saddle can be a mere contact. Energies count from the surface before the step, with any arriving gas far away. Stiff vibrations are the harmonic ones above 1300 cm⁻¹, of the atoms around the reacting bonds alone. Bader's charges are left out where their basins were doubtful, and on a slab with covalent bonds between like atoms, where their signs can mislead. Löwdin's are on another scale, and are too positive by the electrons that their orbitals miss, as their mean shows. A slab's gap and edges are those of the whole thin slab at its k-points, surface states and underside included, so they aren't the material's own. Those points omit Γ, so they can overstate even the slab's gap, and serve only to compare states. Where a molecule has no bound empty level, its LUMO is a state of its box. The dipole is the whole cell's, and is positive where its positive end is on top.", "in_order": [{"state": "the surface before the step", "is": "a minimum", "bonded_neighbours_Å": {"Ge11": "Ge27 2.40, Ge23 2.41, Ge12 2.50", "Sn15": "Ge31 2.71, Ge27 2.72, Ge16 2.77"}, "loewdin_charges_e": {"Ge11": 0.2, "Sn15": 0.08, "mean of all atoms": 0.03}, "gap_eV": {"r²SCAN+rVV10": 0.88, "HSE06-D3(BJ)": 1.23}, "band_edges_from_the_vacuum_eV": {"r²SCAN+rVV10": {"highest_filled": -5.06, "lowest_empty": -4.17}, "HSE06-D3(BJ)": {"highest_filled": -5.19, "lowest_empty": -3.97}}, "dipole_e_Å": 0.15}, {"state": "the arriving gas", "is": "a molecule of GaC₃H₉", "lengths_Å": {"Ga159–C160": 1.96}, "stiff_vibrations_per_cm": [1447, 1454, 3019, 3089, 3118], "bonded_neighbours_Å": {"Ga159": "C164 1.96, C160 1.96, C168 1.96", "C160": "H162 1.09, H163 1.09, H161 1.09, Ga159 1.96"}, "loewdin_charges_e": {"Ga159": 0.96, "C160": -0.8, "mean of all atoms": 0.03}, "homo_lumo_gap_eV": {"r²SCAN+rVV10": 5.45, "HSE06-D3(BJ)": 6.18}}, {"state": "the path's start", "is": "a minimum", "energy_eV": -0.75, "lengths_Å": {"Ga159–Ge11": 2.61, "C160–Sn15": 3.86, "Ga159–C160": 2.0}, "stiff_vibrations_per_cm": [1425, 1435, 2958, 3038, 3072], "bonded_neighbours_Å": {"Ge11": "Ge27 2.46, Ge23 2.47, Ge12 2.53, Ga159 2.61", "Sn15": "Ge27 2.59, Ge31 2.60, Ge16 2.69", "Ga159": "C168 1.98, C164 1.99, C160 2.00, Ge11 2.61", "C160": "H162 1.09, H163 1.09, H161 1.10, Ga159 2.00"}, "loewdin_charges_e": {"Ge11": -0.01, "Sn15": 0.42, "Ga159": 0.66, "C160": -0.75, "mean of all atoms": 0.03}, "gap_eV": {"r²SCAN+rVV10": 0.85, "HSE06-D3(BJ)": 1.19}, "dipole_e_Å": -0.16}, {"state": "the path's end", "is": "a minimum", "energy_eV": -1.95, "lengths_Å": {"Ga159–Ge11": 2.44, "C160–Sn15": 2.17, "Ga159–C160": 3.55}, "stiff_vibrations_per_cm": [1443, 1455, 3036, 3125, 3140], "bonded_neighbours_Å": {"Ge11": "Ga159 2.44, Ge23 2.45, Ge27 2.45, Ge12 2.50", "Sn15": "C160 2.17, Ge31 2.61, Ge27 2.62, Ge16 2.67", "Ga159": "C164 1.95, C168 1.96, Ge11 2.44", "C160": "H162 1.09, H163 1.09, H161 1.09, Sn15 2.17"}, "loewdin_charges_e": {"Ge11": -0.09, "Sn15": 0.48, "Ga159": 0.7, "C160": -0.71, "mean of all atoms": 0.03}, "gap_eV": {"r²SCAN+rVV10": 1.75, "HSE06-D3(BJ)": 2.14}, "dipole_e_Å": 0.5}]}, "structures": {"about": "Positions in Å of the reacting groups and the atoms that hold them, with the vacuum along +z. The slab is periodic in its plane, so two bonded atoms may be printed a cell apart. The minima and saddles are r²SCAN+rVV10's.", "the path's start": "Ge11 8.68 7.89 15.64; Ge12 11.20 7.97 15.38; Sn15 8.80 11.90 15.16; Ge16 11.48 11.99 15.36; Ge23 8.14 6.03 14.11; Ge27 8.06 9.68 14.06; Ge31 8.05 14.13 14.05; Ga159 7.29 8.15 17.83; C160 6.43 9.91 17.45; H161 7.18 10.71 17.43; H162 5.89 9.92 16.50; H163 5.71 10.17 18.24; C164 6.18 6.51 17.65; H165 6.76 5.62 17.92; H166 5.31 6.56 18.31; H167 5.81 6.37 16.63; C168 8.69 8.17 19.24; H169 9.27 7.25 19.24; H170 9.38 9.01 19.12; H171 8.21 8.27 20.22", "the path's end": "Ge11 8.75 7.96 15.42; Ge12 11.25 7.99 15.32; Sn15 8.72 11.99 15.54; Ge16 11.39 12.00 15.39; Ge23 8.12 6.00 14.08; Ge27 8.11 9.90 14.07; Ge31 8.09 14.06 14.08; Ga159 8.08 8.47 17.71; C160 7.96 12.01 17.58; H161 8.51 11.30 18.19; H162 6.90 11.78 17.58; H163 8.12 13.01 17.98; C164 6.20 8.79 18.14; H165 5.68 7.84 18.26; H166 6.10 9.35 19.08; H167 5.70 9.34 17.34; C168 9.54 8.66 19.00; H169 10.04 7.70 19.15; H170 10.29 9.35 18.62; H171 9.18 9.02 19.97"}, "run_times": ["relaxations with the learned potential PET-MAD and D3(BJ) (158 atoms): 47 s on 8 vCPUs (AMD EPYC).", "r²SCAN+rVV10 relaxation in our DFT code, with the learned potential PET-MAD choosing the steps, 12 runs (158 to 171 atoms): 155 to 2,002 s each on 16 vCPUs (AMD EPYC, Intel Xeon).", "r²SCAN+rVV10 single point in our DFT code, with a search for lower electronic states, 12 runs (158 to 171 atoms): 261 to 654 s each on 16 vCPUs (AMD EPYC, AMD EPYC 9755, Intel Xeon).", "search for the step's paths with the learned potential PET-MAD and D3(BJ) (171 atoms): 2,809 s on 16 vCPUs (AMD EPYC).", "r²SCAN+rVV10 relaxation of a molecule in our DFT code, with the learned potential PET-MAD choosing the steps (13 atoms): 19 s on 8 vCPUs (AMD EPYC).", "r²SCAN+rVV10 single point of a molecule in our DFT code, with a search for lower electronic states (13 atoms): 30 s on 8 vCPUs (AMD EPYC).", "r²SCAN+rVV10 search for saddles and their ends in our DFT code, with the learned potential PET-MAD choosing the steps (171 atoms): 25,358 s on 16 vCPUs (Intel Xeon).", "search for the lowest product with the learned potential PET-MAD and D3(BJ) (171 atoms): 776 s on 16 vCPUs (AMD EPYC).", "rev-vdW-DF2 single point in our DFT code, with a search for lower electronic states, 2 runs (158 to 171 atoms): 180 to 429 s each on 16 vCPUs (AMD EPYC, AMD EPYC 9755).", "RPBE single point in our DFT code, with a search for lower electronic states, 2 runs (158 to 171 atoms): 184 to 274 s each on 16 vCPUs (AMD EPYC, Intel Xeon).", "HSE06-D3(BJ) single point in our DFT code, with a search for lower electronic states, 2 runs (158 to 171 atoms): 39 to 48 s each on one H100.", "ωB97M-V single point in our DFT code, with a search for lower electronic states (171 atoms): 141 s on one H100.", "rev-vdW-DF2 single point of a molecule in our DFT code, with a search for lower electronic states (13 atoms): 15 s on 8 vCPUs (AMD EPYC).", "RPBE single point of a molecule in our DFT code, with a search for lower electronic states (13 atoms): 14 s on 8 vCPUs (AMD EPYC).", "HSE06-D3(BJ) single point of a molecule in our DFT code, with a search for lower electronic states (13 atoms): 25 s on 8 vCPUs (AMD EPYC).", "rev-vdW-DF2 single points on 2 structures in our DFT code, with a search for lower electronic states (171 atoms): 1,328 s on 16 vCPUs (Intel Xeon).", "RPBE single points on 2 structures in our DFT code, with a search for lower electronic states (171 atoms): 737 s on 16 vCPUs (AMD EPYC 9755).", "HSE06-D3(BJ) single points on 2 structures in our DFT code, with a search for lower electronic states (171 atoms): 89 s on one H100.", "r²SCAN+rVV10 force constants by finite differences in our DFT code, 3 runs (158 to 171 atoms): 2,186 to 9,335 s each on 16 vCPUs (AMD EPYC, AMD EPYC 9755, Intel Xeon).", "r²SCAN+rVV10 force constants by finite differences in our DFT code (13 atoms): 222 s on 8 vCPUs (AMD EPYC).", "single points of a molecule or a capped cluster in HSE06-D3(BJ), ωB97M-V, r²SCAN+rVV10, in a triple-zeta basis, in our DFT code, 2 runs (13 to 23 atoms): 9 to 56 s each on 8 vCPUs (AMD EPYC, Intel Xeon).", "single points of a molecule or a capped cluster in HSE06-D3(BJ), ωB97M-V, r²SCAN+rVV10, in a triple-zeta basis, in our DFT code, 2 runs (36 atoms): 106 to 211 s each on 16 vCPUs (Intel Xeon)."]}